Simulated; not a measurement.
{"formula": "MnPd14Ag", "space_group": "P4/mmm", "property": "magnetic ground state among collinear orders", "method": {"name": "r²SCAN", "program": "dft", "known_error": "On metals of V to Ni other than oxides and halides in our tests, it told rightly whether a magnet has a net moment or is an antiferromagnet in 82 of 96, made strong magnets' net moments 14% too large on average, and gave moments to 13 of 22 that have no magnetic order. Its competing phases and elements may have used any of our builds. Put on one zero, their energies agreed within 0.13 meV per atom in nine of ten, but about one magnetic run in fifty ended in another state."}, "notes": ["The moments are spins alone, and a site's is that within a sphere whose radius is about 0.4 of its atom's shortest bond.", "A label such as Pd1 counts that element's sites, in the structure's order.", "Moments that are too large can reverse the polarisation's sign, as they do in iron.", "In our tests r²SCAN made most magnetic metals' net moments too large, a few by over half. A weak moment can be several times too large, and even a large one may not be real."], "caution": "Some of these results are doubtful; see the notes after them.", "values": {"magnetic_order": "ferromagnetic", "kind_of_order_is_decided_in_this_method": true, "net_moment_μB_per_formula_unit": 8.53, "magnetisation_T": 0.41, "site_moments_μB": {"Mn": 4.22, "Pd1": 0.31, "Pd2": 0.14, "Pd3": 0.34, "Pd4": 0.32, "Pd5": 0.33}, "spin_polarisation_at_fermi_level_percent": -37, "list_of_orders": [{"order": "parallel spins", "energy_meV_per_magnetic_atom": 0}, {"order": "spins opposed in none of the Mn–Mn pairs at 5.54 Å and half at 7.87 Å", "energy_meV_per_magnetic_atom": 30}, {"order": "spins opposed in none of the Mn–Mn pairs at 5.54 Å and all at 7.87 Å", "energy_meV_per_magnetic_atom": 59}, {"order": "spins opposed in half of the Mn–Mn pairs at 5.54 Å and none at 7.87 Å", "energy_meV_per_magnetic_atom": 64}, {"order": "spins opposed in all of the Mn–Mn pairs at 5.54 Å and none at 7.87 Å", "energy_meV_per_magnetic_atom": 71}]}, "structure": {"cell": {"a": 5.535, "c": 7.866}, "sites": [["Mn", "1a", 0, 0, 0], ["Pd", "1b", 0, 0, 0.5], ["Pd", "1d", 0.5, 0.5, 0.5], ["Pd", "2e", 0, 0.5, 0.5], ["Pd", "2f", 0, 0.5, 0], ["Pd", "8r", 0.2476, 0.2476, 0.2491], ["Ag", "1c", 0.5, 0.5, 0]], "relaxed_in": "r²SCAN", "starting_structure": "a calculated one from the Alexandria database"}, "ground_state": {"method": "r²SCAN", "program": "dft", "energy_above_hull_meV_per_atom": 7}, "notes_on_the_results": {"notes": ["By their coarse meshes of k-points, the list's energies can be several meV off.", "The polarisation is averaged over about 0.1 eV, and is negative since it favours the minority spin.", "This is the lowest state found from eight collinear starts. The list's distances and energies, per Mn, are from rougher runs with fewer k-points, on the structure relaxed from parallel spins. With the two compared states relaxed and with the full k-points, the best other state of short period (spins opposed in none of the pairs at 5.54 Å and all at 7.87 Å) lies 53 meV per Mn higher. An order that turns over less often, as with two layers up and two down, or unevenly, as with one spin in four, lies closer to parallel spins, at +30 meV per Mn in the rougher runs, but isn't counted as the best other state. The list leaves out further states, from +71 up."]}}